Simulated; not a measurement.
{"formula": "DyIr2Si2", "space_group": "I4/mmm", "property": "relaxed structure and formation energy", "method": {"name": "r²SCAN", "program": "our DFT code", "known_error": "On compounds of trivalent lanthanides with 4f in the core in our tests, it missed measured volumes by 1.5% and five formation enthalpies by 0.1 eV per atom on average. Its competing phases and elements may have used one too. Put on one zero, their energies agreed within 0.13 meV per atom in nine of ten, but about one magnetic run in fifty ended in another state."}, "notes": ["A learned potential took the relaxation's first steps, and DFT finished it. No distortion of lower symmetry was looked for, except any that an order of spins or orbitals brings, so the crystal may be unstable against one.", "The values with spin–orbit coupling rest on a further run, with no atom moved. All the others leave it out. In our tests on six compounds, our DFT code and VASP differed by 0.01 eV per atom on average in the coupling's effect on the formation energy. The coupling's change in the states at the Fermi level is from a coarse mesh of k-points, which in our tests left it up to 0.06 per eV per atom off.", "The hull is built from a list of measured and predicted phases of these elements, in the same method. Most of those were relaxed by a learned potential and then loosely by DFT, which in a few left the potential's cell as it was.", "The states at the Fermi level are averaged over about 0.1 eV.", "Dy is calculated as trivalent, with its 4f electrons held in the core, so their moment and levels are left out. Its PAW file is pslibrary's, regenerated with an added f projector that was set by agreement with VASP.", "Its values with spin–orbit coupling are our DFT code's without it, plus the changes that VASP finds in r²SCAN, since our DFT code can't add it with our PAW files that hold 4f electrons in the core."], "caution": "Some of these results are doubtful; see the notes after them.", "structure": {"cell": {"a": 4.058, "c": 9.911}, "sites": [["Dy", "2a", 0, 0, 0], ["Ir", "4d", 0, 0.5, 0.25], ["Si", "4e", 0, 0, 0.3781]], "relaxed_in": "r²SCAN", "before_relaxation": {"source": "a calculated one from the Materials Project", "space_group": "I4/mmm", "cell": {"a": 4.065, "c": 9.908}, "sites": [["Dy", "2a", 0, 0, 0], ["Ir", "4d", 0, 0.5, 0.25], ["Si", "4e", 0, 0, 0.3783]]}}, "values": {"formation_energy_eV_per_atom": -1.182, "energy_above_hull_meV_per_atom": 0, "band_gap_eV": 0.0, "states_at_fermi_level_per_eV_per_atom": 0.36, "unenhanced_sommerfeld_coefficient_mJ_per_K2_per_mol_of_atoms": 0.85, "density_g_per_cm3": 12.28, "volume_Å3_per_atom": 16.32, "magnetic_order_without_4f_moments": "none", "formation_energy_with_spin_orbit_eV_per_atom": -1.163, "band_gap_with_spin_orbit_eV": 0.0, "states_at_fermi_level_with_spin_orbit_per_eV_per_atom": 0.37, "dimensions_of_bonding": 3, "is_polar": false, "nearest_neighbours_Å": {"Ir–Si": 2.39, "Dy–Si": 3.11}, "neighbours": {"Dy": "8 Si at 3.11 Å and 8 Ir at 3.20 Å", "Ir": "4 Si at 2.39 Å, 4 Ir at 2.87 Å and 4 Dy at 3.20 Å", "Si": "4 Ir at 2.39 Å, 1 Si at 2.42 Å and 4 Dy at 3.11 Å"}, "lowest_mixture_of_other_formulas": [{"formula": "Dy4Ir7Si6", "space_group": "Im-3m", "share_of_atoms": 0.378, "formation_energy_eV_per_atom": -1.112, "structure_is_by_analogy": true}, {"formula": "Dy2Ir3Si5", "space_group": "Ibam", "share_of_atoms": 0.333, "formation_energy_eV_per_atom": -1.054, "structure_is_by_analogy": true}, {"formula": "Dy4Ir13Si9", "space_group": "Pmmn", "share_of_atoms": 0.289, "formation_energy_eV_per_atom": -1.075, "structure_is_by_analogy": true}], "energy_above_that_mixture_meV_per_atom": -100}, "measured": ["The measured magnetic order is antiferromagnetic, from the magnetisation, on a single crystal, at low temperature (Uchima et al., Physica B: Condensed Matter, 2018). The calculation holds the 4f electrons of Dy in the core, and so leaves out their moments.", "The measured Néel temperature of its Dy atoms is 40 ± 3 K (quoted by Kliemt et al., arXiv:1807.03657, 2018). The calculation holds the 4f electrons of Dy in the core, and so leaves out their moments.", "The measured direction of the moments of its Dy atoms is along c, by neutron diffraction (quoted by Kliemt et al., arXiv:1807.03657, 2018). The calculation holds the 4f electrons of Dy in the core, and so leaves out their moments.", "A real order can be non-collinear, or repeat over a longer distance than any of the few arrangements that are calculated."], "notes_on_the_results": {"notes": ["The formation energy is relative to hcp Dy (with weak ferromagnetic 5d moments in r²SCAN; another order or stacking of that metal may lie slightly lower), fcc Ir and diamond Si.", "Learned potentials relaxed some other structures of this formula and put them higher, and DFT didn't calculate them, so one may still be lower. The nearest is in space group P4/nmm, and is estimated to lie about 30 meV per atom higher.", "The relaxed crystal is itself among the listed phases, one from the Materials Project, and the Materials Project or the COD lists a sample in its space group.", "Formation energies here have false steps from one lanthanide to the next. The energy above the hull mostly cancels these steps. These calculations overstate the lanthanides' contraction. In our r²SCAN tests against measured cells, insulators' volumes were typically 2% too large with Pr or Nd and 1 to 2% too small with Dy to Tm, against 0.5% too large with Y, La or Lu.", "No lower state came from starting with parallel or opposed spins."]}, "run_times": {"relaxation_and_ground_state": ["The learned potential PET-OMat, first guess at the structure, which DFT may not use (5 atoms): 9 s on 4 vCPUs (AMD EPYC).", "Our DFT code, r²SCAN single point, 11 runs: from 5 s (5 atoms, 400 k-points, light settings) to 18 s (10 atoms, 216 k-points, spin-polarised, light settings) on 4 vCPUs (AMD EPYC), summing to 90 s.", "Our DFT code, r²SCAN single point (10 atoms, 256 k-points, spin-polarised, light settings): 8 s on 16 vCPUs (AMD EPYC).", "Our DFT code, r²SCAN relaxation (5 atoms, 512 k-points, 6 steps): 10 s on 4 vCPUs (AMD EPYC).", "Our DFT code, r²SCAN single point with band energies (5 atoms, 512 k-points, bands at 284 k-points): 13 s on 4 vCPUs (AMD EPYC)."]}}